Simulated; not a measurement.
{"formula": "Cu2MnIn", "space_group": "Fm-3m", "property": "relaxed structure and ground state", "method": {"name": "r²SCAN0", "program": "dft", "in_general": "The crystal is relaxed with density functional theory in a plane-wave PAW code, using r²SCAN0, a hybrid of r²SCAN with a quarter of exact exchange, with spin. DFT starts from a learned potential's guess (PET-MAD or PET-OMat) where that lies near the starting structure, and from the starting structure too where the guess goes far. A few collinear magnetic orders are tried wherever a moment survives, and the relaxation keeps the starting symmetry unless such an order lowers it. All this is at 0 K, for perfectly ordered crystals, without zero-point energy, spin–orbit coupling, a Hubbard U or long-range dispersion forces. Here r²SCAN relaxes each crystal first and searches its magnetic orders. r²SCAN0 then relaxes it again on a coarser k-mesh, and its energy is corrected to the usual mesh by the change that r²SCAN shows between the two. In HSE06, where we tested it, that leaves an error of about 2 meV per atom in an insulator, and up to 20 in a metal. Where both functionals give a crystal no moments and a gap of over 0.15 eV, and r²SCAN shows that the coarser mesh displaces its structure, that is corrected in the same way.", "caveats": ["In a magnetic alloy or element, r²SCAN0 has several states of the d orbitals, and one of lower symmetry may lie below this one. In our tests in HSE06 one did in four of eight such metals, by 0.04 to 0.21 eV per atom. Opposed spins can themselves lower the symmetry and reach such a state, so the difference between the two orders may be off by as much."]}, "notes": ["In a magnetic alloy or element, r²SCAN0 has several states of the d orbitals, and one of lower symmetry may lie below this one. In our tests in HSE06 one did in four of eight such metals, by 0.04 to 0.21 eV per atom. Opposed spins can themselves lower the symmetry and reach such a state, so the difference between the two orders may be off by as much.", "r²SCAN0 began from r²SCAN's result, and ran on a coarser k-mesh. Its energy is corrected to the usual mesh by the change that r²SCAN shows between the two, which in a metal leaves it uncertain by 5 to 20 meV per atom."], "structure": {"cell": {"a": 6.251}, "sites": [["Cu", "8c", 0.25, 0.25, 0.25], ["Mn", "4a", 0, 0, 0], ["In", "4b", 0.5, 0.5, 0.5]], "relaxed_in": "r²SCAN0", "starting_structure": "a measured one from the Crystallography Open Database", "before_relaxation": {"space_group": "Fm-3m", "cell": {"a": 6.187}, "sites": [["Cu", "8c", 0.25, 0.25, 0.25], ["Mn", "4a", 0, 0, 0], ["In", "4b", 0.5, 0.5, 0.5]]}}, "values": {"volume_Å3_per_atom": 15.27, "density_g_per_cm3": 8.07, "formation_energy_eV_per_atom": -0.15, "band_gap_eV": 0.0, "magnetic_order": "ferromagnetic", "net_spin_moment_μB_per_formula_unit": 4.66, "largest_atomic_spin_moment_μB": 4.46}, "measured": ["Measured at an unlisted temperature: a = 6.187 Å (Physica Status Solidi, Sectio A: Applied Research 3, 959, 1970; COD 1524976). The relaxed volume is 3.1% larger."], "notes_on_the_results": {"notes": ["Relaxed Cu₂MnIn: space group Fm-3m, 4 atoms in the primitive cell, 15.27 Å³ per atom, 8.07 g/cm³", "Neighbours: Cu has 4 In at 2.71 Å, 4 Mn at 2.71 Å and 6 Cu at 3.13 Å. Mn has 8 Cu at 2.71 Å and 6 In at 3.13 Å. In has 8 Cu at 2.71 Å and 6 Mn at 3.13 Å.", "Formation energy: −0.150 eV per atom, from fcc Cu (space group Fm-3m), antiferromagnetic δ-Mn (space group Im-3m, not its usual form) and tetragonal In (space group I4/mmm).", "Magnetism: ferromagnetic, with a net moment of 4.66 μB per formula unit (μ₀M = 0.890 T). The moments within atomic spheres, whose radii are about 0.4 of each atom's shortest bond and so grow with it, are Cu 0.04, Mn 4.46 μB. r²SCAN searched the magnetic orders from five collinear starts, and its best with opposed spins was then relaxed in r²SCAN0 too. In r²SCAN0 that lies 34 meV per Mn above parallel spins, give or take 80 on these k-meshes, which is too little to rank them. In r²SCAN itself, the best order with opposed spins lies 54 meV per Mn above parallel spins.", "r²SCAN had relaxed the crystal to 14.69 Å³ per atom.", "Band gap (r²SCAN0): none, so it is a metal."]}, "run_times": {"this_calculation": ["r²SCAN single point, 11 runs (spin-polarised): from 4 s (4 atoms, 432 k-points) to 20 s (8 atoms, 720 k-points) on 4 vCPUs (AMD EPYC), summing to 2.1 min.", "r²SCAN relaxation (4 atoms, 9×9×9 k-mesh, spin-polarised, 5 steps): 9 s on 4 vCPUs (AMD EPYC).", "r²SCAN relaxation, 2 runs (spin-polarised): 7 s (4 atoms, 15×15×15 k-mesh, 2 steps) and 8 s (8 atoms, 360 k-points, 5 steps) on 16 vCPUs (Intel Xeon).", "r²SCAN0 single point, 4 runs (spin-polarised): from 61 s (4 atoms, 432 k-points) to 4.5 min (8 atoms, 216 k-points) on 16 vCPUs, summing to 9.9 min.", "r²SCAN0 relaxation, 2 runs (spin-polarised, 4 steps): 3.1 min (4 atoms, 432 k-points) and 6.8 min (8 atoms, 216 k-points) on 16 vCPUs.", "Together these used 5.5 vCPU-hours."]}}